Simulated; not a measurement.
{"formula": "BaLa2O4", "space_group": "Fd-3m", "property": "doping limits", "method": {"name": "r²SCAN supercells of the charged native defects, at one k-point, relaxed in VASP, given their energies by single points in our DFT code, corrected for their size, and set against HSE06's band edges", "program": "VASP 6.6.1 for the supercells' structures, with our DFT code for their energies, our DFT code for the band edges and the permittivity, and pydefect 0.10.1 for the correction", "known_error": "Where two crystals' limits differed by 0.75 eV or more, the one with the lower value had reached the higher measured carrier density in 26 of 26 p-type pairs, mostly against three oxides, and 36 of 47 n-type ones, and in wide gaps the limits can be too hopeful by 0.7 eV or more. Those tests had VASP's energies for the supercells, and not our DFT code's. The cells weren't relaxed again in our DFT code, which would usually change the energies only slightly."}, "notes": ["The limits are from vacancies of Ba, La and O; interstitial Ba, La and O; the antisites O on Ba, O on La, Ba on O, La on O, La on Ba and Ba on La. Net charges are in brackets, with any spin. With its electrons paired, each is taken at its usual charges, or, if it has none, at growing charges of both signs, up to one that is too great for it, and beyond 4 only as far as its ions' full charges lead. Unpaired electrons are tried where one of those states has a level for them. A listed state needn't be the defect's stable one anywhere in the gap, and at a high charge may include carriers that the host traps beside it. The supercell has 56 atoms, and its images lie 10.5 Å apart. There, at one mean-value k-point, away from Γ, VASP relaxed 82 defect structures with PBEsol, and then, with r²SCAN, each defect's best at each charge that it held. A relaxation stops, often at its first step in the second functional, once it is predicted to gain under 4 meV more in the first or 8 meV in the second, and that gain is counted. One that runs out of steps may have up to 50 meV left. The size correction (after Kumagai and Oba) uses a static permittivity of 18.3.", "A limit is the Fermi level at which the first of these native defects costs nothing, and says nothing of whether a dopant dissolves or is shallow.", "The remaining notes are on the crystal's structure and ground state.", "The gap in r²SCAN is typically 20 to 30% too narrow, by our tests."], "caution": "Some of these results are doubtful; see the notes after them.", "values": {"host_band_gap_eV": 4.84, "p_type_limit_above_valence_band_eV": 1.13, "n_type_limit_below_conduction_band_eV": 0.47, "growth_for_these_limits": "the best for each doping"}, "structure": {"origin_choice": 2, "cell": {"a": 10.492}, "sites": [["Ba", "8a", 0.125, 0.125, 0.125], ["La", "16d", 0.5, 0.5, 0.5], ["O", "32e", 0.2679, 0.2679, 0.2679]], "relaxed_in": "r²SCAN", "starting_structure": "a calculated one from the Materials Project"}, "ground_state": {"method": "r²SCAN", "program": "our DFT code", "energy_above_hull_meV_per_atom": 22, "magnetic_order": "none"}, "notes_on_the_results": {"notes": ["Aligned by the mean electrostatic potential, HSE06's valence-band top lies 0.66 eV below r²SCAN's, and its conduction-band bottom 0.15 eV above r²SCAN's, whose gap is 4.02 eV with the supercell's settings. The chemical potentials are bounded by the crystal's competing phases, calculated in our DFT code with r²SCAN at 0 K, and by O₂ at 1000 K and 1 bar, with free energies from CODATA and the NIST-JANAF tables. Any lower form of its own formula is ignored. These energies put the crystal 9 meV per atom above its competing phases of other formulas, which is within the functional's error, so it is taken as level with them, which narrows the chemical potentials' range or fixes them.", "The formation energies and limits are from single points in our DFT code with r²SCAN, at the same k-point, on the structures that VASP relaxed in that functional. The elements' energies are our DFT code's too, as the chemical potentials are. The structures, the spins and the orbitals that decide which states count are VASP's. So are r²SCAN's own gap and band edges above.", "p-type limit: 1.13 eV, counted from the valence-band top into the gap. With the Fermi level there, La on Ba (+) costs nothing. This is with chemical potentials, counted from the elements at 0 K, of −4.42 eV for Ba, −7.56 eV for La and −1.10 eV for O, in equilibrium with O₂ gas at 1000 K and 1 bar, solid BaO from the Materials Project and solid La₂O₃ from the Materials Project.", "In that growth, with the Fermi level at the valence-band top, the formation energies, in the order in which the donors would pin it, are −1.13 eV for La on Ba (+), −1.34 eV for the O vacancy (2+), −1.92 eV for Ba on O (4+), −1.40 eV for interstitial La (3+), −2.33 eV for La on O (5+), −0.84 eV for interstitial Ba (2+), 0.13 eV for La on O (4+, spin 1/2), 0.64 eV for Ba on O (3+, spin 1/2), 2.65 eV for interstitial La (2+, spin 1/2), 1.36 eV for the O vacancy (+, spin 1/2), 4.40 eV for La on O (3+), 3.66 eV for O on Ba (2+, spin 1), 4.42 eV for Ba on O (2+, spin 1), 6.86 eV for O on La (3+), 3.57 eV for interstitial Ba (+, spin 1/2), 8.07 eV for La on O (2+, spin 1/2), 4.19 eV for O on Ba (+, spin 1/2), 5.49 eV for O on La (+, spin 1), 8.49 eV for Ba on O (+, spin 1/2) and 12.58 eV for La on O (+, spin 1). Where a defect costs more at a greater charge, by these energies it never takes that charge with the Fermi level in the gap. La on Ba (+) has 4 O at 2.34 Å, where Ba had 4 O at 2.60 Å.", "n-type limit: 0.47 eV, counted from the conduction-band bottom into the gap. With the Fermi level there, Ba on La (−) costs nothing. This is with chemical potentials, counted from the elements at 0 K, of −0.06 eV for Ba, −1.02 eV for La and −5.46 eV for O, in equilibrium with solid BaO from the Materials Project, solid La₂O₃ from the Materials Project and solid Ba₂O from our own calculations. The limit depends on how stable solid Ba₂O really is, for which only a predicted structure was used.", "In that growth, with the Fermi level at the conduction-band bottom, the formation energies, in the order in which the acceptors would pin it, are −0.47 eV for Ba on La (−), 0.33 eV for the La vacancy (3−), 0.24 eV for interstitial O (2−), 1.85 eV for O on La (5−), 1.47 eV for the Ba vacancy (2−), 3.92 eV for O on La (4−, spin 1/2), 5.49 eV for Ba on O (5−, spin 1/2), 4.75 eV for Ba on O (4−, spin 2), 5.56 eV for La on O (4−, spin 1/2), 4.78 eV for Ba on O (3−, spin 3/2), 5.41 eV for O on La (3−), 5.52 eV for La on O (3−, spin 1), 4.71 eV for the La vacancy (2−, spin 1/2), 4.90 eV for Ba on O (2−), 5.28 eV for La on O (2−, spin 1/2), 3.15 eV for interstitial O (−, spin 1/2), 6.78 eV for O on Ba (2−), 8.86 eV for O on La (2−, spin 1/2), 5.07 eV for Ba on O (−, spin 1/2), 5.32 eV for the Ba vacancy (−, spin 1/2), 5.38 eV for La on O (−), 10.16 eV for O on Ba (−, spin 1/2) and 13.32 eV for O on La (−, spin 1). Where a defect costs more at a greater charge, by these energies it never takes that charge with the Fermi level in the gap. For O on Ba (4−) there is only a rough estimate from PBEsol, by which it would pin the Fermi level later. Ba on La (−) has 6 O at 2.68 Å, where La had 6 O at 2.45 Å.", "HSE06 often falls short in a gap this wide. DD-RSH-CAM, a hybrid whose exact exchange follows the crystal's screening in r²SCAN, puts the band edges 6.2 eV apart, by our DFT code and without spin–orbit coupling. In oxides that is often 0.5 eV or more too wide. With its edges in place of HSE06's, the same defects would give a p-type limit of 2.08 eV and an n-type limit of 0.89 eV. In our tests on four oxides and nitrides, published n-type limits lay within about 0.2 eV of DD-RSH-CAM's, and three p-type ones between the two hybrids'.", "O on Ba (4+), O on Ba (3+), O on La (2+) and O on La (4+) are left out, since each doesn't hold that charge here, and takes electrons from the valence band or from distant atoms. Whether a defect holds a charge was tested only in PBEsol or r²SCAN, so a state that is left out might be held with the Fermi level between r²SCAN's band edge and HSE06's. A hole or an electron in a wide orbital that is made of a band's own states is taken to move with that band's edge from r²SCAN to HSE06. The formation energies above include that change, which is 0.66 eV for O on La (+, spin 1), 2.66 eV for O on La (3+), 0.66 eV for the La vacancy (2−, spin 1/2) and 0.66 eV for O on La (−, spin 1).", "The remaining notes are on the crystal's structure and ground state.", "The crystal lies 22 meV per atom above another structure of this formula, one from the Materials Project in space group Pnma."]}, "run_times": {"this_property": ["Our DFT code, r²SCAN single point, 45 runs: from 4 s (14 atoms, 3×3×3 k-mesh) to 4.2 min (56 atoms, 1 k-point, spin-polarised, charged cell) on 4 vCPUs (Intel Xeon), summing to 51 min.", "Our DFT code, HSE06 single point with band energies (14 atoms, 16 k-points, bands at 1 k-point): 26 s on 16 vCPUs (AMD EPYC).", "Our DFT code, r²SCAN single point with band energies (14 atoms, 4×4×4 k-mesh, bands at 4 k-points): 9 s on 4 vCPUs (AMD EPYC).", "Our DFT code, r²SCAN DFPT Γ-point phonons, permittivity and Born charges with their ground state (14 atoms, 3×3×3 k-mesh, further k-points of its own for the field's response): 16 s on 16 vCPUs (AMD EPYC).", "pydefect, finite-size charge corrections, 139 runs: 2 to 3 s each on 4 vCPUs, summing to 5.2 min.", "Our DFT code, r²SCAN DFPT permittivity and Born charges with their ground state (14 atoms, 3×3×3 k-mesh, further k-points of its own for the field's response): 31 s on 4 vCPUs (AMD EPYC).", "Our DFT code, RPA@r²SCAN dielectric matrix at one q-point with its ground state (14 atoms, 4 k-points, 1,204 empty bands, 150 eV screening cutoff): 38 s on 16 vCPUs (Intel Xeon).", "Our DFT code, DD-RSH-CAM single point (14 atoms, 16 k-points): 22 s on 16 vCPUs (AMD EPYC).", "Our DFT code, DD-RSH-CAM's screened stand-in single point with band energies (14 atoms, 16 k-points, bands at 1 k-point): 17 s on 16 vCPUs (AMD EPYC).", "Its runs, timed or not, include those on the perfect crystal, and any on an element, but not those behind its hull of competing phases."]}}